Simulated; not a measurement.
{"formula": "BaGaAlTe4", "space_group": "P4/nbm", "property": "point defect", "of": {"defect": "Si on Ga's site"}, "method": {"name": "HSE06 supercell at one k-point, with the atoms held where r²SCAN+rVV10 left them after a search in PBEsol, and corrected for its size", "program": "VASP 6.6.1, with our DFT code for the band gap and the permittivities, and pydefect 0.10.1 for the correction"}, "notes": ["Charges from +1 to −1 were calculated, in a supercell of 56 atoms whose images lie 13.4 Å apart. There, at one mean-value k-point, away from Γ, VASP relaxed ten defect structures with PBEsol, and then, with r²SCAN+rVV10, the best at each charge that the defect held. A relaxation stops, often at its first step in the second functional, once it is predicted to gain under 4 meV more in the first or 8 meV in the second, and that gain is counted. One that runs out of steps may have up to 50 meV left. The size correction (after Kumagai and Oba) uses a static permittivity of 9.3 to 11.8 by axis.", "Only the nearest neighbours are listed, so longer bonds may be left out.", "The remaining notes are on the crystal's structure and ground state.", "The gap in r²SCAN+rVV10 is typically 20 to 30% too narrow, by our tests.", "With spin–orbit coupling a gap in r²SCAN+rVV10 is usually too narrow, so it needn't be nearer the real one than the gap without."], "caution": "Some of these results are doubtful; see the notes after them.", "structure": {"origin_choice": 2, "cell": {"a": 8.511, "c": 6.724}, "sites": [["Ba", "2a", 0.25, 0.25, 0], ["Ga", "2c", 0.75, 0.25, 0], ["Al", "2d", 0.75, 0.25, 0.5], ["Te", "8m", 0.0812, 0.9188, 0.2525]], "relaxed_in": "r²SCAN+rVV10", "starting_structure": "a calculated one, made by putting other elements into a structure from the Materials Project or the Crystallography Open Database and relaxing it with the learned potential PET-OMat"}, "values": {"host_band_gap_eV": 1.67, "stable_charges": [1, 0], "further_charges_may_be_stable": true, "transition_levels": [{"charges": "+1/0", "above_valence_band_eV": null, "below_conduction_band_eV": null}]}, "ground_state": {"method": "r²SCAN+rVV10", "program": "our DFT code", "energy_above_hull_meV_per_atom": 0, "magnetic_order": "none"}, "notes_on_the_results": {"notes": ["VASP then ran HSE06 on three of the defect's structures and on the perfect cell, with the atoms held. Those are the states that were stable in r²SCAN or might become so, and the hybrid hasn't tested any other charge. The valence-band top is the perfect cell's highest level, moved by r²SCAN's step from its k-point to the true top, and the gap of 1.7 eV is HSE06's by our DFT code. These values leave out spin–orbit coupling, which narrows the ground state's gap by 0.25 eV.", "As the Fermi level rises through the gap, the defect's charge goes from +1 to 0. (+1/0) isn't settled: at a charge of 0, the search for a trapped electron found only one that has at most a quarter of its orbital on any one atom, and whose depth this method can't give. It isn't known whether the defect can turn negative.", "Counting from the valence-band top, the study from r²SCAN+rVV10's energies, in the same gap, has (+1/0) at 1.55 eV.", "At a charge of +1, it has 4 Te at 2.55 Å, where Ga had 4 Te at 2.65 Å.", "These further numbers aren't settled. By HSE06's own states, at +1, 0 and −1, (+1/0) lies 0.07 eV inside the conduction band."], "on_the_method": {"known_error": "Twenty donors' levels were 0.13 eV from measured ones on average, but the eight deeper than 0.1 eV were 0.3 off and the worst 1.2."}}, "run_times": {"this_property": ["Our DFT code, r²SCAN single point, 2 runs (14 atoms): 13 s (24 k-points) and 21 s (72 k-points) on 4 vCPUs (AMD EPYC).", "Our DFT code, r²SCAN single point with band energies (14 atoms, 24 k-points, bands at 34 k-points): 16 s on 16 vCPUs (AMD EPYC).", "Our DFT code, r²SCAN single point with band energies, 2 runs (14 atoms, 24 k-points): 19 s (bands at 11 k-points) and 19 s (bands at 8 k-points) on 4 vCPUs (AMD EPYC).", "Our DFT code, HSE06 single point with band energies (14 atoms, 36 k-points, bands at 1 k-point): 3.0 min on 16 vCPUs (AMD EPYC).", "Our DFT code, r²SCAN single point with band energies (14 atoms, 54 k-points, bands at 4 k-points): 16 s on 4 vCPUs (AMD EPYC).", "Our DFT code, r²SCAN DFPT Γ-point phonons, permittivity and Born charges with their ground state (14 atoms, 54 k-points, further k-points of its own for the field's response): 78 s on 16 vCPUs (AMD EPYC).", "pydefect, finite-size charge corrections, 17 runs: 2 to 3 s each on 4 vCPUs, summing to 40 s.", "Its runs, timed or not, include those on the perfect crystal, and the semilocal search for the defect's structures."]}}